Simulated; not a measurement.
{"formula": "Ir", "space_group": "Fm-3m", "property": "sound speeds, the Debye temperature, and rough estimates of the thermal conductivity", "method": {"name": "Christoffel's equation for sound, starting from the crystal as relaxed in PBEsol", "program": "dft", "run_in": "PBEsol", "by_quantity": ["Debye temperature, longitudinal speed of sound, transverse speed of sound: PBEsol, from the elastic constants"], "in_general": "The elastic constants, from strained cells in the ground state's own method, give the speeds and the Debye temperature. Cahill's model gives the conductivity of a glass, and Slack's formula a rough one for the crystal, with no scattering calculated and the anharmonicity guessed from Poisson's ratio. In our test on 51 measured crystals, with r²SCAN's elastic constants, Slack's was typically off by a factor of 2.6, either way. The ground state's own program gives the stresses. Our own scripts fit the elastic constants to them, and apply the published formulas."}, "structure": {"cell": {"a": 3.83}, "sites": [["Ir", "4a", 0, 0, 0]], "relaxed_in": "PBEsol", "starting_structure": "a measured one from the Crystallography Open Database"}, "values": {"longitudinal_sound_speed_of_a_polycrystal_in_km/s": 5.6, "shear_sound_speed_of_a_polycrystal_in_km/s": 3.27, "Debye_mean_of_the_sound_speeds_in_km/s": 3.62, "highest_sound_speed_in_any_direction_in_km/s": 5.81, "lowest_sound_speed_in_any_direction_in_km/s": 2.92, "acoustic_impedance_of_a_polycrystal_in_MRayl": 127.3, "Debye_temperature_from_the_elastic_constants_in_K": 447, "least_lattice_thermal_conductivity_at_300_K_by_Cahill's_model_in_W/(m_K)": 1.02, "lattice_thermal_conductivity_at_300_K_by_Slack's_formula_in_W/(m_K)": null}, "notes_on_the_results": {"notes": ["Sound, from the elastic constants by the DFT code's PBEsol: in a polycrystal 5.60 km/s lengthwise and 3.27 in shear, from a bulk modulus of 389 GPa, a shear modulus of 243 GPa and a density of 22.72 g/cm³. Its acoustic impedance is 127.3 MRayl.", "The three waves' speeds in km/s are 5.34, 3.53 and 3.53 along a. Over all directions they range from 2.92 to 5.81.", "Debye temperature: 447 K, from a mean speed of 3.62 km/s, which is over the single crystal's directions and weights the slowest waves most.", "Cahill's model gives 1.02 W/(m K) at 300 K for the conductivity that its lattice would have as a glass, which is roughly the least that it could have.", "In PBEsol it is a metal, whose electrons carry and scatter heat, so Slack's estimate is left out."]}, "run_times": {"this_calculation": ["PBEsol relaxation in a fixed cell for the elastic constants, 2 runs (1 atom, 30×30×30 k-mesh, 1 step): 7 to 13 s each on 4 vCPUs."]}}